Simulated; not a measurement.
{"formula": "RhHg2", "space_group": "P4/mmm", "property": "phonon spectrum", "method": {"name": "harmonic phonons by finite displacements in r²SCAN", "program": "The DFT code for the forces and phonopy 4.13 for the interpolation, with our own scripts for the force constants and sums", "known_error": "In our tests on crystals that r²SCAN makes metals without moments, the entropy at 298 K was typically 2% from the measured one and at worst 13% too low (13 crystals), the highest optical frequency at Γ, without any longitudinal shift, typically 4% and at worst 14% (14), and the zone's boundary wasn't tested."}, "notes": ["The force constants are from frozen waves at 7 distinct wavevectors, on a superlattice that is at least 10 Å across.", "The electrons are smeared by 0.15 eV, which weakens any anomaly that comes from the Fermi surface.", "The sums over the modes are given whether or not the crystal survives to each temperature, and leave out anharmonicity, thermal expansion and the electrons' part.", "The k-points can move a metal's low modes far: in our tests a denser mesh raised one by half in one metal, and made a large imaginary one real in another.", "An instability that the Fermi surface causes between the calculated wavevectors could be missed, as could a weak one to a uniform strain.", "The Debye temperature is that of a Debye spectrum with the same mean frequency, and can lie far from the usual one, which rests on the sound waves.", "The dispersion's lines are in the reciprocal axes of the conventional cell, and run from Γ up to the wave that doubles the primitive cell. A point with * is interpolated, which is least sure for the lowest branches, and can make a real mode imaginary.", "The values leave out spin–orbit coupling."], "values": {"has_imaginary_modes": false, "highest_frequency_cm-1": 201, "optical_frequencies_at_gamma_cm-1": [67, 67, 67, 153, 198, 198], "frequencies_at_zone_boundary_cm-1": {"M": [31, 61, 71, 71, 114, 132, 147, 164, 164], "A": [32, 55, 56, 81, 81, 109, 180, 180, 201], "X": [38, 44, 46, 52, 71, 134, 144, 168, 196], "Z": [39, 39, 114, 123, 123, 125, 147, 147, 157], "R": [41, 42, 80, 80, 120, 122, 154, 176, 184]}, "dispersion_cm-1": {"(ζ, 0, 0)": {"ζ = 0": [0, 0, 0, 67, 67, 67, 153, 198, 198], "ζ = 1/8*": [10, 17, 31, 65, 67, 72, 151, 196, 198], "ζ = 1/4*": [20, 31, 47, 60, 68, 93, 149, 189, 197], "ζ = 3/8*": [30, 41, 51, 52, 70, 119, 145, 177, 196], "ζ = 1/2": [38, 44, 46, 52, 71, 134, 144, 168, 196]}, "(ζ, ζ, 0)": {"ζ = 0": [0, 0, 0, 67, 67, 67, 153, 198, 198], "ζ = 1/8*": [24, 28, 37, 67, 69, 72, 150, 195, 197], "ζ = 1/4*": [38, 46, 54, 69, 83, 96, 144, 185, 190], "ζ = 3/8*": [34, 60, 64, 70, 104, 127, 136, 172, 178], "ζ = 1/2": [31, 61, 71, 71, 114, 132, 147, 164, 164]}, "(0, 0, ζ)": {"ζ = 0": [0, 0, 0, 67, 67, 67, 153, 198, 198], "ζ = 1/8*": [22, 22, 48, 69, 69, 75, 157, 195, 195], "ζ = 1/4*": [36, 36, 82, 82, 88, 92, 163, 183, 183], "ζ = 3/8*": [39, 39, 104, 104, 108, 115, 161, 164, 164], "ζ = 1/2": [39, 39, 114, 123, 123, 125, 147, 147, 157]}}, "density_of_states": {"bin_width_cm-1": 20, "percent_of_modes": [0, 12, 14, 14, 11, 14, 2, 6, 15, 12, 0]}, "mean_frequency_cm-1": 106, "mean_frequency_by_element_cm-1": {"Rh": 151, "Hg": 84}, "debye_temperature_of_the_mean_frequency_K": 204, "widest_gap_cm-1": 0, "zero_point_energy_meV_per_atom": 19.8, "vibrational_free_energy_meV_per_atom": {"50 K": 18, "100 K": 10, "200 K": -20, "298 K": -62, "600 K": -235, "1000 K": -524}, "vibrational_entropy_J_per_K_mol_atoms": {"50 K": 9.2, "100 K": 20.8, "200 K": 36.1, "298 K": 45.7, "600 K": 62.9, "1000 K": 75.6}, "isochoric_heat_capacity_J_per_K_mol_atoms": {"50 K": 13.1, "100 K": 20.1, "200 K": 23.5, "298 K": 24.3, "600 K": 24.8, "1000 K": 24.9}, "isochoric_specific_heat_at_298_K_J_per_g_K": 0.144, "mean_on_site_force_constant_N_per_m": {"Rh": 148, "Hg": 107}, "rms_displacement_along_one_axis_at_298_K_Å": {"Rh": 0.08, "Hg": 0.106}, "rms_displacement_along_one_axis_at_0_K_Å": {"Rh": 0.036, "Hg": 0.036}, "rms_displacement_by_axis_at_298_K_Å": {"Rh": {"c": 0.08, "perpendicular to c": 0.079}, "Hg": {"c": 0.084, "perpendicular to c": 0.116}}}, "structure": {"cell": {"a": 4.585, "c": 3.03}, "sites": [["Rh", "1a", 0, 0, 0], ["Hg", "2e", 0, 0.5, 0.5]], "relaxed_in": "r²SCAN", "starting_structure": "a measured one from the Crystallography Open Database"}, "ground_state": {"method": "r²SCAN", "program": "dft", "energy_above_hull_meV_per_atom": 9, "magnetic_order": "none"}, "notes_on_the_results": {"notes": ["The zone's boundary is listed only where a wave doubles the cell. The softest mode there has 100% of its kinetic energy on Hg, and moves the atoms mostly perpendicular to c. Hg moves furthest.", "The spectrum has no gap wider than 6 cm⁻¹."]}, "run_times": {"this_property": ["r²SCAN single point (3 atoms, 2,800 k-points): 20 s on 4 vCPUs (Intel Xeon).", "r²SCAN single point, 15 runs: from 10 s (3 atoms, 2,800 k-points) to 99 s (12 atoms, 700 k-points) on 16 vCPUs, summing to 11 min.", "phonopy, phonon spectrum and thermal properties from given force constants (3 atoms): 1 s on 4 vCPUs (AMD EPYC).", "phonopy, phonon density of states from given force constants (3 atoms): 1 s on 4 vCPUs (AMD EPYC).", "phonopy, phonon dispersion from given force constants (3 atoms): 1 s on 4 vCPUs (AMD EPYC).", "Together these used 3.1 vCPU-hours."]}}